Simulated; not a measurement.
{"formula": "SrCaAl4O8", "space_group": "Imm2", "property": "second-order optical susceptibility", "method": {"name": "r²SCAN perturbation theory to third order, for the electrons at low frequency with the ions held", "program": "The DFT code for the response for the crystal's structure, with our own scripts for the figures over directions", "known_error": "In our tests on 17 crystals with gaps over 1.5 eV in r²SCAN, a main entry was typically 15% from the one measured with infrared light and at worst 3 times it, in NaNO₂, and small entries were far rougher."}, "notes": ["The response has local fields but no excitons, and keeps r²SCAN's own gap, which is about 5.0 eV on its k-mesh, though a mesh can miss the band edges.", "d is half of χ⁽²⁾, in Voigt's notation with x, y and z along a, b and c. Symmetry, and Kleinman's at low frequency, gives the entries that aren't listed, and all change sign in the inverted crystal.", "A powder's d is Kurtz and Perry's root mean square over orientations, which ignores phase matching. The largest d is a size, without its sign.", "Miller's ratio is the powder's d over the cube of the mean linear susceptibility.", "The remaining notes are on the crystal's structure and ground state.", "The gap in r²SCAN is typically 20 to 30% too narrow, by our tests."], "structure": {"cell": {"a": 7.99, "b": 8.928, "c": 4.985}, "sites": [["Sr", "2a", 0, 0, 0], ["Ca", "2b", 0, 0.5, 0.4485], ["Al", "8e", 0.2084, 0.3336, 0.9738], ["O", "4c", 0.1969, 0, 0.5865], ["O", "4d", 0, 0.3309, 0.0776], ["O", "8e", 0.2127, 0.3308, 0.6204]], "relaxed_in": "r²SCAN", "starting_structure": "a calculated one, made by putting other elements into a structure from the Materials Project or the Crystallography Open Database and relaxing it with the learned potential PET-OMat"}, "values": {"powder_d_pm_per_V": 0.42, "largest_d_with_pump_and_harmonic_polarised_alike_pm_per_V": 0.5, "light_polarised_for_that_d": "at θ = 58° from z and φ = 90° from x", "d_pm_per_V": {"d32": 0.47, "d31": 0.42, "d33": -0.29}, "refractive_indices_for_light_polarised": {"along a": 1.681, "along b": 1.699, "along c": 1.693}, "miller_ratio_pm_per_V": 0.065}, "ground_state": {"method": "r²SCAN", "program": "dft", "energy_above_hull_meV_per_atom": 7, "magnetic_order": "none"}, "notes_on_the_results": {"notes": ["The structure was relaxed with older ones."]}, "run_times": {"this_property": ["r²SCAN DFPT Raman tensors and χ⁽²⁾ with their ground state (14 atoms, 24 k-points, further k-points of its own for the field's response): 80 s on 16 vCPUs (Intel Xeon)."]}}